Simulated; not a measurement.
{"formula": "Ba3SrCu", "space_group": "P2_1/m", "property": "electric field gradients and quadrupole couplings", "method": {"name": "r²SCAN", "program": "dft", "known_error": "In our tests on 74 crystals, none a known magnet or with a U, 83 quadrupole couplings lay typically 10% from the measured ones, but small ones can be far off, and in four salts with nearly degenerate d orbitals Fe's Mössbauer splittings were mostly 1.6 to 3 times too large."}, "notes": ["The gradients are for atoms at rest. Vzz is the tensor's principal value of largest size. A coupling is the size of eQVzz/h, for the isotope's tabulated quadrupole moment Q (Stone, IAEA, INDC(NDS)-0833, 2021). A site's number counts its element's sites in the structure's order."], "caution": "Some of these results are doubtful; see the notes after them.", "structure": {"cell": {"a": 10.654, "b": 4.663, "c": 10.945, "beta": 112.29}, "sites": [["Ba", "2e", 0.1159, 0.25, 0.171], ["Ba", "2e", 0.164, 0.25, 0.7611], ["Ba", "2e", 0.6955, 0.25, 0.4823], ["Sr", "2e", 0.5823, 0.25, 0.8795], ["Cu", "2e", 0.0138, 0.25, 0.4567]], "relaxed_in": "r²SCAN", "starting_structure": "a calculated one from the Alexandria database"}, "values": {"sites": {"Ba1": {"Vzz_1e21_V_per_m2": null}, "Ba2": {"Vzz_1e21_V_per_m2": 9.57, "asymmetry": 0.49, "isotope": "137Ba", "quadrupole_coupling_size_MHz": 54.6, "highest_NQR_line_MHz": 28.4}, "Ba3": {"Vzz_1e21_V_per_m2": -7.13, "asymmetry": 0.62, "isotope": "137Ba", "quadrupole_coupling_size_MHz": 40.7, "highest_NQR_line_MHz": 21.6}, "Sr": {"Vzz_1e21_V_per_m2": null}, "Cu": {"Vzz_1e21_V_per_m2": 4.01, "asymmetry": 0.78, "Vzz_axis": "at 78° to its shortest bond (to Cu)", "isotope": "63Cu", "quadrupole_coupling_size_MHz": 21.3, "highest_NQR_line_MHz": 11.7}}}, "ground_state": {"method": "r²SCAN", "program": "dft", "energy_above_hull_meV_per_atom": 66, "magnetic_order": "antiferromagnetic", "kind_of_order_is_decided_in_this_method": false}, "notes_on_the_results": {"notes": ["The run for the nuclei lost most of the crystal's weak moments, so its values aren't those of the magnetic state.", "In 10²¹ V/m², Vzz comes out as +2.67 (asymmetry 0.76) at Ba1 and +1.39 (asymmetry 0.47) at Sr. That isn't given as a value, since it changes much with the k-points.", "At Cu, a coarser mesh of k-points changes the gradient by 15%.", "By Löwdin's projections, Cu's d orbitals hold 9.79 electrons, and dxy + dx²−y² − (dxz + dyz)/2 − dz² is 0.00, with z along the axis of Vzz. These counts move charge from anions to cations, so they compare only between sites with like neighbours, and to about 0.03 electron. A positive imbalance makes Vzz more positive, but uneven p orbitals, which aren't counted, often outweigh it.", "At Ba2 and Ba3, a coarser mesh of k-points may change the gradient by up to a quarter, or by 0.04 × 10²¹ V/m² where it is small.", "The remaining notes are on the crystal's structure and ground state.", "Started from a learned potential's guess instead, DFT relaxes the crystal into another form, with space group P2_1/m and 53.44 Å³ per atom, which is 15 meV per atom lower, and which the energy above the hull doesn't count.", "The magnetic order is undecided, since the lowest states are too close to rank with confidence. DFT often gives a metal weak moments that the real one lacks, so this one's may not be real."]}, "run_times": {"this_property": ["r²SCAN single point with electric field gradients, 2 runs (20 atoms, spin-polarised): 11 min (210 k-points) and 18 min (108 k-points) on 16 vCPUs (AMD EPYC).", "r²SCAN single point, with its SCF unconverged (20 atoms, 140 k-points, spin-polarised): 10 min on 16 vCPUs (AMD EPYC).", "r²SCAN single point (20 atoms, 140 k-points, spin-polarised): 29 min on 16 vCPUs (AMD EPYC).", "Together these used 18 vCPU-hours."]}}